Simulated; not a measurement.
{"formula": "Yb", "space_group": "Fm-3m", "property": "sound speeds, the Debye temperature, and rough estimates of the thermal conductivity", "method": {"name": "Christoffel's equation for sound, starting from the crystal as relaxed in r²SCAN+D4", "program": "dft", "run_in": "r²SCAN+D4", "by_quantity": ["Debye temperature, longitudinal speed of sound, transverse speed of sound: r²SCAN+D4, from the elastic constants"], "in_general": "The elastic constants, from strained cells in the ground state's own method, give the speeds and the Debye temperature. Cahill's model gives the conductivity of a glass, and Slack's formula a rough one for the crystal, with no scattering calculated and the anharmonicity guessed from Poisson's ratio. In our test on 51 measured crystals, with r²SCAN's elastic constants, Slack's was typically off by a factor of 2.6, either way. The ground state's own program gives the stresses. Our own scripts fit the elastic constants to them, and apply the published formulas."}, "values": {"longitudinal_sound_speed_of_a_polycrystal_in_km/s": 2.11, "shear_sound_speed_of_a_polycrystal_in_km/s": 1.18, "Debye_mean_of_the_sound_speeds_in_km/s": 1.16, "highest_sound_speed_in_any_direction_in_km/s": 2.66, "lowest_sound_speed_in_any_direction_in_km/s": 0.54, "acoustic_impedance_of_a_polycrystal_in_MRayl": 17.5, "Debye_temperature_from_the_elastic_constants_in_K": 106, "least_lattice_thermal_conductivity_at_300_K_by_Cahill's_model_in_W/(m_K)": 0.23, "lattice_thermal_conductivity_at_300_K_by_Slack's_formula_in_W/(m_K)": null}, "structure": {"cell": {"a": 5.177}, "sites": [["Yb", "4a", 0, 0, 0]], "relaxed_in": "r²SCAN+D4", "starting_structure": "a measured one from the Crystallography Open Database"}, "notes_on_the_results": {"notes": ["Sound, from the elastic constants by the DFT code's r²SCAN+D4: in a polycrystal 2.11 km/s lengthwise and 1.18 in shear, from a bulk modulus of 21.5 GPa, a shear modulus of 11.5 GPa and a density of 8.29 g/cm³. Its acoustic impedance is 17.5 MRayl.", "The three waves' speeds in km/s are 1.83, 1.83 and 1.73 along a. Over all directions they range from 0.54 to 2.66.", "Debye temperature: 106 K, from a mean speed of 1.16 km/s, which is over the single crystal's directions and weights the slowest waves most.", "Cahill's model gives 0.23 W/(m K) at 300 K for the conductivity that its lattice would have as a glass, which is roughly the least that it could have.", "In r²SCAN+D4 it is a metal, whose electrons carry and scatter heat, so Slack's estimate is left out.", "A scan of these strained cells with the program dftd4 found no sharp step in D4."]}, "run_times": {"this_calculation": ["r²SCAN+D4 relaxation in a fixed cell for the elastic constants, 2 runs (1 atom, 22×22×22 k-mesh, 1 step): 7 to 14 s each on 16 vCPUs (AMD EPYC).", "r²SCAN+D4 relaxation in a fixed cell for the elastic constants (1 atom, 22×22×22 k-mesh, 1 step): 11 s on 4 vCPUs (Intel Xeon).", "dftd4, D4 dispersion coefficients under strain (1 atom): 1 s on 4 vCPUs (Intel Xeon).", "Together these used 6.4 vCPU-minutes."]}}